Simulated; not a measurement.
{"material": "amorphous Ge₃₆As₂₆Se₃₈", "family": "selector and phase-change alloys", "design": {"base": "As", "second": "Ge", "second_percent": 36, "third": "Se", "third_percent": 38, "fourth": null, "fourth_percent": 0}, "nominal_atomic_percent": {"As": 26.0, "Ge": 36.0, "Se": 38.0}, "method": "One cell of this glass, which learned potentials quenched from the melt and DFT then relaxed. One cell's values scatter about the glass's. The melts were cooled under a load, which was chosen to bring six trial glasses near their measured densities. So fast a quench leaves more disorder than a real glass has, and the composition may really crystallise or unmix. VASP then calculated the cells in r²SCAN+rVV10 at one k-point, without spin. A cell counts as relaxed if no force is over 0.15 eV/Å. A learned potential proposes how the ions follow a strain or a field, and directions in which it slides are pinned. That can leave one cell's modulus a fifth too high. The moduli are Voigt's averages, an upper bound. Neighbours are counted within 0.4 Å of the sum of their covalent radii but not across four-membered rings, and their means are over the atoms. The mean bond length averages each kind of bond's median. The formation energy is from the elements' crystals and molecules, whose runs had their own cutoff and k-meshes, with no correction. The electrons' responses are plain r²SCAN's. The spectrum is of independent electrons on a finer mesh, with the empty bands raised by HSE06's shift. Tauc's line is fitted where α is 100,000 to 400,000 per cm. The index is at 1550 nm, from that spectrum alone. The index leaves out the defects' absorption, below the Tauc gap or under 0.25 eV in r²SCAN. A nearly gapless cell's index can be a fifth from the others'.", "check_against_measurements": {"summary": "Against measurements on chalcogenide films and glasses, this method's mean error, and its root-mean-square error in a change, were: density 3% low and 4% (32 cases, and 1 with no value); Young's modulus 14% low and 20% (32 cases); index 7% high and 11% (18 cases); dielectric constant κ 4% high and 24% (8 cases, and 2 with no value); Tauc gap 22% low and 29% (27 cases). Over amorphous materials of all sorts, they were 1% high and 2% for 50 bond lengths, and 1% high and 13% for 53 coordination numbers. Between like materials the Tauc gap did no better than predicting no change. There were too few cases to judge dielectric constant κ. No formation energy or thermal conductivity was compared.", "properties": {"density": {"bar": "met", "least_change_taken_as_resolved": "10%"}, "Young's modulus": {"bar": "missed, with an error in a change of 20%, against a bar of 13% and 44% for predicting no change", "least_change_taken_as_resolved": "22%"}, "refractive index": {"bar": "missed, with an error in a change of 11%, against a bar of 3.5% and 22% for predicting no change", "least_change_taken_as_resolved": "13%"}, "mean bond length": {"bar": "missed, with an error in a change of 2.7% among films, against a bar of 2% and 22% for predicting no change", "least_change_taken_as_resolved": "4%"}, "mean coordination number": {"bar": "missed, with an error in a change of 13% (15% among films), against a bar of 10% and 69% for predicting no change", "least_change_taken_as_resolved": "17%"}}, "failed": {"Tauc gap, between like materials": "an error in a change of 29%, against a bar of 9% and 24% for predicting no change"}}, "atoms_in_the_cell": {"As": 26, "Ge": 36, "Se": 38}, "density_g_per_cm3": 4.623, "youngs_modulus_gpa": 28.136, "mean_coordination": 3.0, "mean_bond_length_angstrom": 2.457, "formation_energy_ev_per_atom": -0.061, "static_dielectric_constant": 13.926, "refractive_index": 3.429, "tauc_gap_ev": 0.898, "bulk_modulus_gpa": 20.085, "shear_modulus_gpa": 11.108, "electronic_dielectric_constant": 10.268, "hse06_gap_between_levels_at_gamma_ev": 0.975, "failures": [], "structure_from_the_learned_potential": {"cubic_cell_side_angstrom": 13.869, "positions_angstrom": {"As": [[4.589, 12.901, 0.002], [0.888, 7.132, 5.401], [3.633, 3.359, 0.57], [4.275, 1.747, 2.319], [4.136, 3.248, 4.339], [7.056, 0.645, 7.183], [2.939, 11.948, 3.696], [13.802, 3.418, 5.235], [8.293, 11.497, 0.103], [7.138, 3.072, 6.4], [11.261, 3.969, 11.609], [7.72, 5.299, 9.79], [1.86, 4.075, 3.829], [12.475, 7.12, 4.495], [6.946, 10.006, 12.531], [13.189, 2.417, 1.075], [4.701, 10.47, 13.598], [3.904, 10.174, 5.204], [8.024, 6.273, 5.259], [8.811, 4.551, 11.921], [9.095, 7.316, 3.251], [8.903, 7.374, 9.154], [9.426, 6.764, 12.852], [6.369, 8.035, 5.717], [11.422, 8.526, 6.239], [3.39, 1.754, 6.154]], "Ge": [[7.097, 8.569, 8.021], [9.475, 0.715, 6.949], [9.795, 6.807, 6.929], [10.917, 9.81, 10.023], [3.609, 7.562, 8.661], [6.61, 2.316, 1.801], [1.365, 3.869, 1.423], [11.803, 1.251, 11.056], [13.554, 11.379, 11.65], [1.172, 1.294, 5.303], [13.231, 13.661, 12.79], [2.001, 6.49, 3.297], [8.781, 3.826, 8.156], [3.307, 9.899, 11.516], [10.159, 12.399, 12.547], [4.264, 13.436, 11.482], [0.802, 11.705, 4.945], [3.218, 4.311, 8.473], [12.621, 8.81, 2.7], [4.076, 13.442, 5.261], [11.365, 13.022, 9.299], [1.638, 1.902, 11.355], [13.299, 12.958, 3.228], [9.094, 2.363, 5.078], [10.422, 5.976, 1.215], [6.494, 13.639, 4.949], [4.916, 5.401, 1.309], [1.59, 9.451, 5.858], [7.753, 10.048, 5.37], [12.299, 2.616, 3.397], [6.88, 13.296, 13.156], [0.853, 5.518, 10.529], [7.338, 7.843, 13.712], [1.55, 11.191, 0.788], [13.546, 7.134, 8.149], [9.877, 9.271, 4.526]], "Se": [[10.856, 4.742, 7.367], [5.324, 6.633, 13.187], [3.883, 1.835, 10.685], [4.071, 6.065, 6.918], [5.311, 8.918, 9.56], [2.753, 12.021, 10.385], [7.977, 0.969, 3.347], [12.996, 12.168, 0.928], [10.273, 3.897, 3.649], [1.055, 9.477, 2.561], [4.303, 6.944, 3.088], [10.89, 12.744, 6.913], [13.078, 11.145, 9.268], [0.776, 3.957, 12.287], [1.026, 9.649, 12.697], [7.075, 4.617, 2.071], [0.542, 13.367, 6.679], [6.536, 13.268, 10.772], [1.644, 8.948, 8.35], [9.713, 1.819, 9.08], [1.255, 0.686, 2.935], [11.235, 3.595, 0.102], [9.385, 11.846, 10.217], [0.657, 4.718, 8.303], [7.262, 8.42, 2.228], [11.101, 10.655, 3.075], [7.996, 10.754, 7.598], [1.608, 0.558, 13.29], [0.978, 6.207, 1.179], [13.106, 7.184, 10.626], [7.49, 1.716, 13.553], [4.254, 11.788, 6.979], [0.074, 1.269, 9.729], [11.492, 10.257, 12.44], [11.399, 0.413, 3.707], [6.968, 11.598, 3.798], [3.211, 6.071, 10.533], [11.869, 7.865, 0.681]]}}, "structure_relaxed_by_dft": {"cubic_cell_side_angstrom": 13.954, "positions_angstrom": {"As": [[4.644, 12.855, 0.047], [0.964, 7.398, 5.436], [3.62, 3.525, 0.525], [4.217, 1.881, 2.245], [4.054, 3.343, 4.299], [6.997, 0.697, 7.175], [2.828, 12.034, 3.644], [13.833, 3.565, 5.17], [8.472, 11.592, 0.091], [7.161, 3.096, 6.448], [11.456, 4.136, 11.615], [7.862, 5.307, 9.881], [1.804, 4.248, 3.794], [12.642, 7.147, 4.525], [7.128, 10.084, 12.6], [13.284, 2.532, 1.046], [4.887, 10.455, 13.742], [3.538, 10.292, 5.327], [7.997, 6.339, 5.313], [8.935, 4.535, 12.002], [9.13, 7.486, 3.407], [9.181, 7.318, 9.201], [9.529, 6.762, 12.994], [6.431, 8.134, 5.997], [11.566, 8.412, 6.355], [3.274, 1.814, 6.057]], "Ge": [[7.243, 8.539, 8.307], [9.433, 0.627, 6.893], [9.89, 6.697, 6.928], [10.823, 10.135, 9.594], [3.956, 7.164, 9.033], [6.587, 2.385, 1.821], [1.334, 4.02, 1.385], [11.606, 1.541, 11.186], [13.435, 11.436, 11.567], [1.043, 1.385, 5.201], [13.015, 13.746, 12.788], [1.973, 6.702, 3.299], [8.844, 3.745, 8.234], [3.378, 9.797, 11.677], [10.369, 12.35, 12.516], [4.326, 13.4, 11.592], [0.601, 11.772, 4.792], [3.39, 3.967, 8.549], [12.66, 8.927, 2.778], [3.96, 13.559, 5.181], [11.695, 13.184, 8.954], [1.545, 1.741, 11.398], [13.32, 13.172, 3.104], [9.128, 2.409, 5.071], [10.577, 6.08, 1.284], [6.4, 13.759, 4.952], [4.952, 5.522, 1.349], [1.225, 9.743, 6.299], [7.807, 10.17, 5.719], [12.32, 2.776, 3.315], [6.949, 13.365, 13.3], [1.059, 5.386, 10.589], [7.493, 7.933, 13.873], [1.382, 11.368, 0.719], [0.118, 7.271, 8.265], [9.938, 9.382, 4.797]], "Se": [[10.897, 4.576, 7.313], [5.446, 6.754, 13.332], [3.82, 1.668, 10.743], [4.617, 5.734, 7.272], [5.64, 8.483, 10.068], [3.021, 11.857, 10.41], [7.904, 0.992, 3.35], [12.892, 12.226, 0.872], [10.229, 3.966, 3.521], [0.997, 9.611, 2.504], [4.305, 7.048, 3.114], [10.668, 12.618, 6.701], [13.25, 11.101, 9.141], [0.727, 3.829, 12.316], [0.957, 9.855, 12.722], [7.065, 4.68, 2.164], [0.373, 13.536, 6.527], [6.63, 13.401, 10.911], [2.201, 8.694, 8.525], [9.699, 1.701, 9.119], [1.164, 0.852, 2.813], [11.415, 3.851, 0.086], [9.579, 12.271, 10.161], [0.88, 4.757, 8.299], [7.378, 8.638, 2.26], [11.173, 10.761, 3.321], [7.724, 10.862, 7.975], [1.483, 0.357, 13.297], [0.909, 6.36, 1.156], [13.617, 7.196, 10.796], [7.481, 1.753, 13.678], [4.182, 11.999, 6.961], [13.754, 1.249, 9.863], [11.437, 10.086, 12.092], [11.458, 0.581, 3.661], [7.129, 11.69, 4.022], [3.462, 5.54, 10.797], [11.833, 8.115, 0.727]]}}, "run_times": ["melt and quench on a learned NEP in LAMMPS, and an anneal on PET-MAD-S 1.6, 6 runs (100 atoms): 1,165 to 1,392 s each on 4 vCPUs (AMD EPYC).", "r²SCAN+rVV10 relaxation in VASP, 6 runs (100 atoms): 890 to 1,498 s each on 16 vCPUs (AMD EPYC).", "r²SCAN response to a field in VASP, 4 runs (100 atoms): 1,472 to 3,930 s each on 16 vCPUs (AMD EPYC).", "r²SCAN+rVV10 force constants in VASP, 4 runs (100 atoms): 526 to 707 s each on 16 vCPUs (AMD EPYC).", "r²SCAN+rVV10 elastic constants in VASP, 6 runs (100 atoms): 828 to 1,061 s each on 16 vCPUs (AMD EPYC).", "HSE06 levels in VASP, 4 runs (100 atoms): 177 to 245 s each on 16 vCPUs (AMD EPYC).", "r²SCAN optical spectrum in VASP, 4 runs (100 atoms): 575 to 694 s each on 16 vCPUs (AMD EPYC)."]}